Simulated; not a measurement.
{"formula": "MnCrGeF6", "space_group": "Cc", "property": "relaxed structure and formation energy", "method": {"name": "r²SCAN+U (U = 1.7 eV on Mn and 1 eV on Cr)", "program": "dft", "known_error": "On oxides and halides with a U in our tests, it missed measured formation enthalpies by 0.03 eV per atom and volumes by 1% on average. Its competing phases and elements may have used one too. Put on one zero, their energies agreed within 0.13 meV per atom in nine of ten, but about one magnetic run in fifty ended in another state."}, "notes": ["A learned potential took the relaxation's first steps, and DFT finished it. No distortion of lower symmetry was looked for, except any that an order of spins or orbitals brings, so the crystal may be unstable against one.", "The hull is built from a list of measured and predicted phases of these elements, in the same method. Most of those were relaxed by a learned potential and then loosely by DFT, which in a few left the potential's cell as it was.", "The energies of the metals with a U, and of O₂, F₂ and Cl₂, each have a shift that is fitted to measured formation enthalpies.", "In our tests on fluorides of Cr and Co, the method favoured the metal's higher valence by about 0.2 eV per metal atom, which bears on the energy above the hull.", "A label such as F1 counts that element's sites, in the structure's order.", "The formation energy is relative to Mn's fitted energy, Cr's fitted energy, diamond Ge and F₂'s fitted energy.", "In our tests on five chlorides and bromides, the gap in r²SCAN with a U was up to 1.5 eV too narrow. We have tested no fluoride, whose gap may be several eV too narrow.", "r²SCAN+U can choose the wrong magnetic order, or give one to a crystal that really has none.", "With a U, an order of the d orbitals can distort a crystal far more than it really does."], "caution": "Some of these results are doubtful; see the notes after them.", "structure": {"cell": {"a": 5.389, "b": 11.081, "c": 9.439, "beta": 95.57}, "sites": [["Mn", "4a", 0, 0.1417, 0], ["Cr", "4a", 0.011, 0.1563, 0.4792], ["Ge", "4a", 0.0416, 0.4998, 0.7294], ["F", "4a", 0.161, 0.0078, 0.4167], ["F", "4a", 0.1866, 0.3839, 0.8641], ["F", "4a", 0.2011, 0.3738, 0.3376], ["F", "4a", 0.327, 0.212, 0.5747], ["F", "4a", 0.3377, 0.4864, 0.6323], ["F", "4a", 0.3456, 0.2069, 0.0568]], "relaxed_in": "r²SCAN+U (U = 1.7 eV on Mn and 1 eV on Cr)", "before_relaxation": {"source": "a calculated one from the Alexandria database", "space_group": "P-31c", "cell": {"a": 5.565, "c": 9.556}, "sites": [["Mn", "2c", "1/3", "2/3", 0.25], ["Cr", "2d", "2/3", "1/3", 0.25], ["Ge", "2b", 0, 0, 0], ["F", "12i", 0.0037, 0.3437, 0.6341]]}}, "values": {"formation_energy_eV_per_atom": -2.555, "energy_above_hull_meV_per_atom": 163, "band_gap_eV": 3.17, "gap_is_direct": true, "least_direct_gap_eV": 3.17, "density_g_per_cm3": 3.48, "volume_Å3_per_atom": 15.58, "magnetic_order": "antiferromagnetic", "kind_of_order_is_decided_in_this_method": false, "net_moment_μB_per_formula_unit": 0.0, "dimensions_of_bonding": 3, "is_polar": true, "nearest_neighbours_Å": {"Ge–F": 1.89, "Cr–F": 1.94, "Mn–F": 2.02}, "neighbours": {"Mn": "5 F at 2.02 to 2.13 Å", "Cr": "5 F (4 at 1.94 to 2.02 and 1 at 2.60 Å) [1 more F at 2.99 Å]", "Ge": "3 F (1 at 1.89 and 2 at 1.92 Å) [GeF₃ trigonal pyramid]", "F1, F4 and F6": "1 Cr at 1.94 to 1.95 Å and 1 Mn at 2.02 to 2.06 Å (Cr–F–Mn 111 to 129°)", "F2": "1 Ge at 1.92 Å and 1 Cr at 2.02 Å (Ge–F–Cr 141°)", "F3": "1 Ge at 1.89 Å and 1 Mn at 2.12 Å (Ge–F–Mn 136°)", "F5": "1 Ge at 1.92 Å, 1 Mn at 2.13 Å (Ge–F–Mn 137°) and 1 Cr at 2.60 Å"}, "shortest_distances_of_other_pairs_Å": {"Mn–Cr": 3.31, "Cr–Ge": 3.71, "Mn–Ge": 3.72}, "lowest_mixture_of_other_formulas": [{"formula": "CrF3", "space_group": "R-3c", "share_of_atoms": 0.444, "formation_energy_eV_per_atom": -3.044, "structure_is_from": "the Materials Project"}, {"formula": "MnF2", "space_group": "P4_2/mnm", "share_of_atoms": 0.25, "formation_energy_eV_per_atom": -2.953, "structure_is_from": "the Materials Project"}, {"formula": "MnGeF6", "space_group": "R-3", "share_of_atoms": 0.222, "formation_energy_eV_per_atom": -2.821, "structure_is_by_analogy": true}, {"formula": "Ge", "share_of_atoms": 0.083}], "energy_above_that_mixture_meV_per_atom": 163}, "notes_on_the_results": {"notes": ["The crystal's relaxation moved far from the starting structure.", "The crystal's relaxation began in space group P-31c with 18 atoms in the primitive cell, and didn't keep that symmetry.", "Through its 5 F, Mn shares an edge with 1 Cr, and corners with 2 Cr and 2 Ge. Through its 5 F, Cr shares an edge with 1 Mn, and corners with 2 Mn and 2 Ge. Through its 3 F, Ge shares corners with 2 Mn and 2 Cr.", "No other structure of this formula was found to lie lower.", "The magnetic order is undecided, since the lowest states are too close to rank with confidence.", "The gap depends on the order: in r²SCAN+U and on the same k-points, another state, with a net moment of 1.0 μB per formula unit, has a gap that is 0.08 eV narrower.", "Occupations of the d shells' natural orbitals, out of 1 for each spin, with U = 1 eV on Cr and 1.7 eV on Mn: Mn, majority 1.00 × 3, 0.99 × 2 and minority 0.09, 0.04, 0.03 × 2, 0.02; Cr, majority 0.99 × 2, 0.98, 0.93, 0.19 and minority 0.14, 0.06, 0.05, 0.04, 0.03.", "The electrons with a U may settle in several states, and this is the lowest that a search found in this cell. The orbitals with a U have less symmetry than the starting structure, and the atoms were free to follow.", "The band gap is direct, at a point near k = (0.12, 0.7, −0.11). The valence bands are as high at the zone-boundary point k = (0, 1, 0.5), to within 0.01 eV. Here k is in the reciprocal axes of the conventional cell."]}, "run_times": {"relaxation_and_ground_state": ["The learned potential PET-OMat, first guess at the structure, which DFT may not use (18 atoms): 8 s on 4 vCPUs (Intel Xeon).", "r²SCAN+U single point (18 atoms, 48 k-points, spin-polarised): 24 s on 4 vCPUs (AMD EPYC).", "r²SCAN+U search for the lowest filling of the orbitals, 3 runs (18 atoms, 12 k-points, spin-polarised, light settings): 30 s to 2.8 min each on 4 vCPUs (AMD EPYC), summing to 4.1 min.", "r²SCAN+U single point, 12 runs (18 atoms, spin-polarised): from 20 s (24 k-points, light settings) to 44 s (45 k-points) on 4 vCPUs (AMD EPYC), summing to 6.5 min.", "r²SCAN+U single point, 18 runs (spin-polarised): from 15 s (18 atoms, 40 k-points, light settings) to 61 s (18 atoms, 160 k-points) on 16 vCPUs (AMD EPYC), summing to 7.8 min.", "r²SCAN+U relaxation, 5 runs (18 atoms, spin-polarised): from 20 s (40 k-points, 2 steps) to 1.7 min (160 k-points, 5 steps) on 16 vCPUs (AMD EPYC), summing to 4.6 min.", "r²SCAN+U single point with band energies, 3 runs (18 atoms, 160 k-points, spin-polarised): from 52 s (bands at 42 k-points) to 80 s (bands at 144 k-points) on 16 vCPUs (AMD EPYC), summing to 3.1 min.", "Together these used 4.9 vCPU-hours."]}}